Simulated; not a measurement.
{"formula": "Nd2CuO4", "space_group": "I4/mmm", "property": "the optical frequencies, with the atoms that move in each", "method": {"name": "lattice dynamics at Γ, starting from the crystal as relaxed in rVV10", "program": "VASP 6.6.1", "run_in": "rVV10", "as_run": ["VASP calculated the vibrations at Γ from displacements in rVV10, for the relaxed crystal, in its magnetic order."], "in_general": "The harmonic frequencies at the zone centre of the primitive cell are calculated in the ground state's own method and magnetic order, for a metal or an insulator. They leave out the longitudinal shift, anharmonicity and the rest of the zone, so they can't show that a crystal is stable. Against 15 or more crystals' measurements, r²SCAN's and HSE06's highest frequency was typically 2 or 3% off, more if soft. Our DFT code gives the force constants, or VASP the forces on displaced atoms, from which our own scripts take them. The scripts impose the crystal's symmetry and the acoustic sum rule, and find the modes.", "caveats": ["The ground state's runs didn't search the filling of the open d or f shell, so a state of lower energy, perhaps with a gap, may have been missed.", "Our PAW files hold the 4f electrons of Nd in the core, as those of a trivalent ion, so its 4f moments and levels are left out unless a method treats that shell by name."]}, "notes": ["VASP calculated the vibrations at Γ from displacements in rVV10, for the relaxed crystal, in its magnetic order."], "values": {"lowest_optical_vibration_at_Γ_in_cm⁻¹": 116, "highest_vibration_at_Γ_without_the_longitudinal_shift_in_cm⁻¹": 493}, "structure": {"cell": {"a": 3.998, "c": 12.376}, "sites": [["Nd", "4e", 0, 0, 0.3505], ["Cu", "2a", 0, 0, 0], ["O", "4c", 0, 0.5, 0], ["O", "4d", 0, 0.5, 0.25]], "relaxed_in": "rVV10", "starting_structure": "a measured one from the Crystallography Open Database"}, "notes_on_the_results": {"notes": ["Optical vibrations at Γ in cm⁻¹, each with the element that has the largest share of its kinetic energy: 116 (×2, 52% Cu), 119 (×2, 99% Nd), 122 (81% Cu), 220 (100% Nd), 239 (87% O), 242 (100% O), 253 (×2, 79% O), 333 (100% O), 344 (×2, 90% O), 465 (×2, 89% O), 483 (97% O), 493 (×2, 99% O).", "Each element's frequency in cm⁻¹, if one of its atoms moved in every primitive cell, all in step, with the other atoms held, as a root mean square over sites and directions: Nd 143, Cu 189 and O 369. That leaves out the forces between an atom and its own copies, the nearest 4.0 Å away, so an atom that moved alone could be far faster. The root mean square of all the frequencies at Γ, with the three acoustic ones as zero, is 298 cm⁻¹."]}, "run_times": {"this_calculation": ["VASP, rVV10 forces in one displaced cell for Γ phonons, 9 runs (7 atoms, 972 k-points, spin-polarised): 2.1 to 4.6 min each on 16 vCPUs, summing to 31 min."]}}